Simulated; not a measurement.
{"formula": "BaAg2GeSe4", "space_group": "I222", "property": "point defect", "of": {"defect": "N on Se's site"}, "method": {"name": "DD-RSH-CAM supercell at one k-point, with the atoms held where r²SCAN+rVV10 left them after a search in PBEsol, and corrected for its size", "program": "VASP 6.6.1, with our DFT code for the band gap and the permittivities, and pydefect 0.10.1 for the correction", "known_error": "Four deep acceptors' levels were 0.4 to 1.2 eV deeper than measured."}, "notes": ["Those differ slightly, which adds to the error of any difference between the runs, and can by itself fail a check.", "Only the nearest neighbours are listed, so longer bonds may be left out.", "A shallow level's depth isn't the hybrid's own, since the model takes its mass and permittivity from the study in r²SCAN.", "The remaining notes are on the crystal's structure and ground state.", "r²SCAN+rVV10 puts Cu's and Ag's filled d levels too high, so such a compound's gap is typically 0.6 to 1.1 eV too narrow, and can close."], "caution": "Some of these results are doubtful; see the notes after them.", "structure": {"cell": {"a": 7.05, "b": 7.276, "c": 8.221}, "sites": [["Ag", "4i", 0, 0, 0.3148], ["Ba", "2b", 0.5, 0, 0], ["Ge", "2d", 0, 0.5, 0], ["Se", "8k", 0.1927, 0.3081, 0.8377]], "relaxed_in": "r²SCAN+rVV10", "starting_structure": "a measured one from the Crystallography Open Database"}, "values": {"host_band_gap_eV": 1.32, "stable_charges": [0, -1], "transition_levels": [{"charges": "0/-1", "above_valence_band_eV": 0.04, "below_conduction_band_eV": 1.29, "kind": "shallow acceptor"}]}, "ground_state": {"method": "r²SCAN+rVV10", "program": "our DFT code", "energy_above_hull_meV_per_atom": 0, "magnetic_order": "none"}, "notes_on_the_results": {"notes": ["Charges from +1 to −1 were calculated, in a supercell of 48 atoms whose images lie 11.0 Å apart. There, at one mean-value k-point, away from Γ, VASP relaxed six defect structures with PBEsol, and then, with r²SCAN+rVV10, the best at each charge that the defect held. A relaxation stops, often at its first step in the second functional, once it is predicted to gain under 4 meV more in the first or 8 meV in the second, and that gain is counted. One that runs out of steps may have up to 50 meV left. The size correction (after Kumagai and Oba) uses a static permittivity of 10.3 to 14.1 by axis, from our DFT code's perturbation theory with r²SCAN. That functional gives this crystal a direct gap of only 0.42 eV, so the permittivity is a rough one, from a coarse k-mesh that avoids the points of high symmetry.", "VASP then ran DD-RSH-CAM on two of the defect's structures and on the perfect cell, with the atoms held. Those are the states that were stable in r²SCAN or might become so, and the hybrid hasn't tested any other charge. The valence-band top is the perfect cell's highest level, moved by r²SCAN's step from its k-point to the true top, and the gap of 1.3 eV is DD-RSH-CAM's by our DFT code. DD-RSH-CAM's share of exact exchange falls from 100% at short range to 14% at long range, which is the inverse of the crystal's electronic permittivity, and is half way between at 0.4 Å.", "As the Fermi level rises through the gap, the defect's charge goes from 0 to −1. (0/−1) is shallow: no deeper state of its hole was found, and a hydrogen-like model with a calculated band mass of 0.37 free-electron masses binds it by roughly 0.036 eV. No positive state was found to be stable in the gap.", "Counting from the valence-band top, the study from r²SCAN+rVV10's energies, in HSE06's gap of 0.9 eV, has (0/−1) shallow, about 0.036 eV from the valence-band top by a hydrogen-like model.", "At a charge of −1, it has 1 Ge at 1.79 Å and 1 Ag at 2.19 Å, where Se had 1 Ge at 2.36 Å and 2 Ag at 2.58 to 2.91 Å, and lies 0.3 Å off the site, and one Ba atom has moved 0.8 Å towards the defect's site.", "In DD-RSH-CAM some of the charge is in a band at a charge of 0, so that state is left out.", "At a charge of −1, DD-RSH-CAM leaves a force of 0.7 eV/Å, net of any in the perfect cell, on an atom, so that state might gain up to some tenths of an eV by relaxing.", "These further numbers aren't settled. A state at a charge of 0 isn't counted, since some of the charge is in a band. If it is counted, then by DD-RSH-CAM's own states, at 0 and −1, (0/−1) lies 0.06 eV inside the valence band. The energy of so spread a hole depends on the cell. At its one k-point, the perfect crystal's highest filled level lies 0.42 eV below the valence-band top, and the hole gains up to 0.24 eV by exchange with itself."]}, "run_times": {"this_property": ["Our DFT code, r²SCAN DFPT permittivity and Born charges with their ground state (8 atoms, 192 k-points, further k-points of its own for the field's response): 75 s on 16 vCPUs (AMD EPYC).", "Our DFT code, RPA@r²SCAN dielectric matrix at one q-point with its ground state (8 atoms, 4 k-points, 880 empty bands, 150 eV screening cutoff): 21 s on 16 vCPUs (AMD EPYC).", "Our DFT code, DD-RSH-CAM single point (8 atoms, 4×4×4 k-mesh): 58 s on 16 vCPUs (AMD EPYC).", "Our DFT code, DD-RSH-CAM's screened stand-in single point with band energies (8 atoms, 4×4×4 k-mesh, bands at 1 k-point): 73 s on 16 vCPUs (AMD EPYC).", "Our DFT code, r²SCAN single point, 2 runs (8 atoms): 8 s (4×4×4 k-mesh) and 15 s (192 k-points) on 4 vCPUs (AMD EPYC).", "Our DFT code, r²SCAN single point with band energies, 3 runs (8 atoms): from 12 s (108 k-points, bands at 4 k-points) to 30 s (108 k-points, bands at 95 k-points) on 4 vCPUs (AMD EPYC), summing to 55 s.", "Our DFT code, HSE06 single point with band energies (8 atoms, 4×4×4 k-mesh, bands at 1 k-point): 70 s on 16 vCPUs (AMD EPYC).", "Our DFT code, HSE06 single point (8 atoms, 4×4×4 k-mesh): 31 s on 16 vCPUs (AMD EPYC).", "Our DFT code, r²SCAN DFPT permittivity and Born charges with their ground state (8 atoms, 45 k-points): 7.3 min on 4 vCPUs (AMD EPYC).", "Our DFT code, r²SCAN DFPT Γ-point phonons with their ground state (8 atoms, 45 k-points): 8.6 min on 16 vCPUs (AMD EPYC).", "pydefect, finite-size charge corrections, 6 runs: 2 s each on 4 vCPUs, summing to 12 s.", "Its runs, timed or not, include those on the perfect crystal, and the semilocal search for the defect's structures."]}}